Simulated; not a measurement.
{"formula": "CdSe", "space_group": "Fm-3m", "property": "shifts of the vibrations at Γ with pressure", "method": {"name": "harmonic modes at Γ, from force constants by perturbation theory in r²SCAN, in cells with 2% less and more volume, with the shape and atoms relaxed", "program": "The DFT code, with our own scripts for the modes and their slopes", "known_error": "In our only test on a metal, Sb, the slope was nearly twice the measured one, while in 14 insulators without moments, half of 62 measured slopes, all under 10 cm⁻¹ per GPa, were met within 0.4."}, "notes": ["A Grüneisen parameter is −d ln ν/d ln V, and a slope is that times the frequency over the bulk modulus, both at zero pressure and 0 K.", "In our tests, two codes' Grüneisen parameters differed by up to 0.15 for lines above 170 cm⁻¹, and mostly by up to 0.4 for those from 90 to 150, and none under 90 was compared. For a line near 90 cm⁻¹ that pressure softens fast, they were −5.9 and −4.4.", "In our tests on 20 non-magnetic metals in r²SCAN, 1.5 times the k-points along each axis changed the highest line's Grüneisen parameter by 3% or less in 18, and by 10 and 14% in the other two.", "The k-points can move a metal's low modes far: in our tests a denser mesh raised one by half in one metal, and made a large imaginary one real in another.", "The remaining notes are on the crystal's structure and ground state.", "A real form can lie above another if it is made at high pressure or temperature. DFT can also misrank two forms, as r²SCAN puts rutile above anatase, and hcp Co above bcc."], "caution": "Some of these results are doubtful; see the notes after them.", "structure": {"cell": {"a": 5.685}, "sites": [["Cd", "4a", 0, 0, 0], ["Se", "4b", 0.5, 0.5, 0.5]], "relaxed_in": "r²SCAN", "starting_structure": "a calculated one from the Materials Project"}, "values": {"highest_mode_slope_cm-1_per_GPa": 6.9, "highest_mode_gruneisen_parameter": 5.3, "least_gruneisen_parameter_of_modes_from_50_cm-1": 5.3, "modes": [{"frequency_cm-1": 91, "symmetry": "T1u", "allowed_in": "infrared", "gruneisen_parameter": 5.3, "slope_cm-1_per_GPa": 6.9, "kinetic_energy_and_motion": "Se 59%, Cd 41%"}], "bulk_modulus_GPa": 70}, "measured": ["Measured: bulk modulus 74 GPa (6-coordinate, high-pressure phase)."], "ground_state": {"method": "r²SCAN", "program": "dft", "energy_above_hull_meV_per_atom": 104, "magnetic_order": "none"}, "notes_on_the_results": {"notes": ["If it's really a metal, free electrons largely hide the infrared lines.", "Its harmonic spectrum, by frozen waves, has a mode of 48i cm⁻¹ at L, so the crystal may distort at 0 K, and all of this is for the undistorted structure.", "The remaining notes are on the crystal's structure and ground state.", "The crystal lies 104 meV per atom above another structure of this formula, a measured one (COD 9016056) in space group P6_3mc.", "The ground state's bands, in r²SCAN, touch or overlap only slightly, and that functional can close a real gap."]}, "run_times": {"this_property": ["r²SCAN relaxation in a fixed cell, 3 runs (2 atoms, 17×17×17 k-mesh, 1 step): 8 to 10 s each on 4 vCPUs (AMD EPYC), summing to 26 s.", "r²SCAN DFPT Γ-point phonons with their ground state, 3 runs (2 atoms, 16×16×16 k-mesh): 32 to 34 s each on 16 vCPUs (AMD EPYC), summing to 98 s.", "Together these used 28 vCPU-minutes."]}}